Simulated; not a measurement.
{"material": "amorphous Ta₀.₉Zr₀.₁O₂.₄₅ on GaP", "family": "amorphous insulators on silicon, germanium and other cubic channels", "design": {"channel": "GaP", "host": "Ta", "guest": "Zr", "share": 0.1, "nitrogen": 0}, "what": "one periodic stack of amorphous Ta₀.₉Zr₀.₁O₂.₄₅ and GaP(001), with two interfaces", "formula": "Ga48Ta30Zr3O93P40", "method": "A stack is periodic, with two abrupt interfaces on GaP(001), and has no native oxide, interlayer, hydrogen or fixed charge. Both of the channel's faces end in Ga. The insulator has just enough extra anions to take the electrons of the faces' cut bonds. The insulator was melted and quenched between the faces by the learned potential PET-MAD, with every mass set to 25 u, under restraints that keep the channel whole, its back bonds free of anions, the anions apart and the film unpolarised. Then r²SCAN relaxed it for up to about eight steps at one k-point, with the channel's inner planes held, and lined up the two sides by the potentials at their atoms. The insulator's edges are medians over 6 cells of the glass alone, which PET-MAD quenched and r²SCAN relaxed. They are from PBE0 with 1/ε∞ of exact exchange, in one snapshot of PET-MAD's zero-point and 300 K vibrations. The channel's edges are HSE06's at r²SCAN's lattice, with the valence edge raised as spin–orbit coupling raises r²SCAN's. The code is our DFT code, but for the channel's lattice and spin–orbit shift and the glass's ε∞, which are VASP's.", "check_against_measurements": {"summary": "This method failed its check, against internal photoemission from one group on 12 channels and photoemission from seven groups on silicon. Between channels, a change in the insulator's conduction edge over the channel's valence edge was 0.68 eV off (root mean square), where 0.5 was allowed and predicting no change gives 0.70. A change of insulator was 0.69 eV off for electrons, against 0.64, and 0.87 for holes, against 0.92. Without silica, both were about twice as far off as predicting no change. Against internal photoemission, the conduction edges of insulators other than silica lay 0.5 eV too low on silicon, on average, and 0.5 eV too high on germanium. Barriers for holes were 0.7 eV too high on average, and Al₂O₃'s and HfO₂'s on silicon 0.9 to 2.3 eV too high. Nine of the alloy channels weren't compared, SiGe among them. The channel's gap, which the barrier for electrons subtracts, is unchecked, as are the density, the permittivity and the bonds.", "properties": {}}, "caveats": ["The potential feels no long-range field, and it sets where the ions near the interface end up, and so the interface's dipole. Melting eight pairs again in r²SCAN moved their mean barriers by up to 0.7 eV, and the standard errors leave that out.", "A stack has a gap if r²SCAN gives it over 0.3 eV at its one k-point. The others are averaged in, and the mean is unsound if they are the majority.", "By our own rule, a cell is partly crystallised if its cations' strongest Bragg peak is over half a perfect crystal's. Glassy ones have 0.15 to 0.4 of it, and some lie between.", "The hybrid's gaps of these glasses can miss those of real films by about 2 eV either way. Silica's is 9.9 eV against a measured 8.9 (Afanas'ev and Stesmans, 2000)."], "this_stack": {"electron_barrier_ev": 0.636, "hole_barrier_ev": 2.749, "r2scan_gap_at_one_k_point_ev": 1.871}, "mean_of_all_stacks": {"electron_barrier_ev": 0.647, "hole_barrier_ev": 2.74, "percent_with_a_gap": 100.0}, "partly_crystallised": false, "strongest_bragg_peak_of_the_cations": 0.312, "mean_atom_of_the_channel_faces": {"bonds_to_insulator_anions": 2.0, "bonds_to_insulator_cations": 0.0, "bonds_along_the_face": 0.0, "share_with_under_four_bonds": 0.062}, "largest_force_left_ev_angstrom": 0.098, "quench_ps": 13.8, "structure_from_learned_potential": {"lattice_angstrom": [[10.9, 0.0, 0.0], [0.0, 10.9, 0.0], [0.0, 0.0, 32.093]], "sites_fractional": [["Ga", 0.9894, 0.9842, 0.4244], ["Ga", 0.2818, 0.2772, 0.439], ["Ga", 0.9939, 0.4944, 0.4241], ["Ga", 0.1931, 0.7131, 0.4301], ["Ga", 0.4938, 0.9891, 0.4186], ["Ga", 0.783, 0.2855, 0.4248], ["Ga", 0.4776, 0.474, 0.4136], ["Ga", 0.7869, 0.7748, 0.4223], ["P", 0.136, 0.3677, 0.3875], ["P", 0.371, 0.1325, 0.3873], ["P", 0.1241, 0.8682, 0.383], ["P", 0.3656, 0.6319, 0.386], ["P", 0.6345, 0.3778, 0.3794], ["P", 0.8785, 0.1303, 0.3844], ["P", 0.6321, 0.8741, 0.3816], ["P", 0.8786, 0.6266, 0.3799], ["Ga", 0.0072, 0.2502, 0.342], ["Ga", 0.2492, 0.9991, 0.3418], ["Ga", 0.0014, 0.7507, 0.3386], ["Ga", 0.2482, 0.4975, 0.3415], ["Ga", 0.5005, 0.2488, 0.3403], ["Ga", 0.7536, 0.007, 0.3403], ["Ga", 0.4982, 0.7485, 0.3406], ["Ga", 0.753, 0.5068, 0.3382], ["P", 0.125, 0.125, 0.2972], ["P", 0.375, 0.375, 0.2972], ["P", 0.125, 0.625, 0.2972], ["P", 0.375, 0.875, 0.2972], ["P", 0.625, 0.125, 0.2972], ["P", 0.875, 0.375, 0.2972], ["P", 0.625, 0.625, 0.2972], ["P", 0.875, 0.875, 0.2972], ["Ga", 0.0, 0.0, 0.2547], ["Ga", 0.25, 0.25, 0.2547], ["Ga", 0.0, 0.5, 0.2547], ["Ga", 0.25, 0.75, 0.2547], ["Ga", 0.5, 0.0, 0.2547], ["Ga", 0.75, 0.25, 0.2547], ["Ga", 0.5, 0.5, 0.2547], ["Ga", 0.75, 0.75, 0.2547], ["P", 0.125, 0.375, 0.2123], ["P", 0.375, 0.125, 0.2123], ["P", 0.125, 0.875, 0.2123], ["P", 0.375, 0.625, 0.2123], ["P", 0.625, 0.375, 0.2123], ["P", 0.875, 0.125, 0.2123], ["P", 0.625, 0.875, 0.2123], ["P", 0.875, 0.625, 0.2123], ["Ga", 0.0, 0.25, 0.1698], ["Ga", 0.25, 0.0, 0.1698], ["Ga", 0.0, 0.75, 0.1698], ["Ga", 0.25, 0.5, 0.1698], ["Ga", 0.5, 0.25, 0.1698], ["Ga", 0.75, 0.0, 0.1698], ["Ga", 0.5, 0.75, 0.1698], ["Ga", 0.75, 0.5, 0.1698], ["P", 0.125, 0.125, 0.1274], ["P", 0.375, 0.375, 0.1274], ["P", 0.125, 0.625, 0.1274], ["P", 0.375, 0.875, 0.1274], ["P", 0.625, 0.125, 0.1274], ["P", 0.875, 0.375, 0.1274], ["P", 0.625, 0.625, 0.1274], ["P", 0.875, 0.875, 0.1274], ["Ga", 0.9977, 0.995, 0.0827], ["Ga", 0.2553, 0.2439, 0.0895], ["Ga", 0.9974, 0.5033, 0.0851], ["Ga", 0.2497, 0.7482, 0.0868], ["Ga", 0.508, 0.9946, 0.0861], ["Ga", 0.7558, 0.2433, 0.0814], ["Ga", 0.5096, 0.4992, 0.0838], ["Ga", 0.7504, 0.75, 0.08], ["P", 0.1309, 0.3681, 0.0514], ["P", 0.3804, 0.1223, 0.0495], ["P", 0.1261, 0.8654, 0.0432], ["P", 0.3777, 0.6276, 0.0457], ["P", 0.6427, 0.3786, 0.0369], ["P", 0.8782, 0.1134, 0.0343], ["P", 0.6174, 0.8802, 0.0368], ["P", 0.8893, 0.6287, 0.0378], ["Ga", 0.0347, 0.2398, 0.0045], ["Ga", 0.2544, 0.9991, 0.0073], ["Ga", 0.0561, 0.7192, 0.9902], ["Ga", 0.2641, 0.4814, 0.0112], ["Ga", 0.4817, 0.2664, 0.0091], ["Ga", 0.7415, 0.9929, 0.9869], ["Ga", 0.4568, 0.7765, 0.9987], ["Ga", 0.8081, 0.4754, 0.9936], ["O", 0.8427, 0.6588, 0.7939], ["O", 0.4576, 0.5852, 0.5921], ["O", 0.6153, 0.5985, 0.7795], ["O", 0.3861, 0.1523, 0.5942], ["Ta", 0.1221, 0.1042, 0.5187], ["Ta", 0.5158, 0.4469, 0.6206], ["O", 0.9121, 0.8003, 0.5813], ["O", 0.1664, 0.5467, 0.8934], ["Ta", 0.9322, 0.6297, 0.5782], ["O", 0.1058, 0.5983, 0.8244], ["O", 0.4852, 0.7064, 0.5072], ["Ta", 0.9333, 0.7466, 0.7421], ["O", 0.7483, 0.5393, 0.6991], ["O", 0.5203, 0.7765, 0.7277], ["O", 0.0199, 0.0039, 0.5535], ["O", 0.1505, 0.5698, 0.9794], ["O", 0.1777, 0.208, 0.5684], ["Ta", 0.3448, 0.9905, 0.5948], ["Ta", 0.6024, 0.8666, 0.5996], ["O", 0.8857, 0.1157, 0.8294], ["O", 0.474, 0.1753, 0.9596], ["O", 0.2357, 0.2392, 0.4944], ["O", 0.6076, 0.3837, 0.9198], ["O", 0.3453, 0.8854, 0.9749], ["O", 0.6124, 0.3239, 0.7954], ["O", 0.8808, 0.3966, 0.4494], ["O", 0.9832, 0.2291, 0.5207], ["O", 0.0936, 0.9496, 0.8665], ["Zr", 0.0401, 0.295, 0.7272], ["Ta", 0.3265, 0.2766, 0.5511], ["O", 0.0421, 0.8055, 0.7028], ["O", 0.4873, 0.9234, 0.5565], ["O", 0.6687, 0.2329, 0.4643], ["O", 0.0967, 0.8442, 0.95], ["O", 0.687, 0.4072, 0.6296], ["O", 0.3046, 0.7684, 0.5672], ["O", 0.2526, 0.7861, 0.4772], ["Ta", 0.5556, 0.5675, 0.9176], ["O", 0.1914, 0.4062, 0.7097], ["O", 0.7782, 0.7719, 0.72], ["O", 0.4649, 0.9235, 0.6326], ["O", 0.9154, 0.4316, 0.5923], ["O", 0.9332, 0.408, 0.8995], ["O", 0.7513, 0.5399, 0.9405], ["Ta", 0.633, 0.6844, 0.6969], ["O", 0.5532, 0.0503, 0.8706], ["O", 0.6667, 0.0847, 0.7937], ["Ta", 0.0651, 0.4767, 0.9322], ["Ta", 0.9731, 0.5184, 0.8012], ["O", 0.7151, 0.2548, 0.8696], ["O", 0.7947, 0.8418, 0.9641], ["O", 0.6548, 0.7437, 0.563], ["O", 0.4539, 0.2032, 0.5144], ["O", 0.8163, 0.5908, 0.537], ["Zr", 0.9292, 0.9416, 0.8349], ["O", 0.6001, 0.4769, 0.5031], ["O", 0.6894, 0.1012, 0.9442], ["O", 0.7052, 0.6987, 0.4653], ["O", 0.8873, 0.8356, 0.8856], ["Zr", 0.1247, 0.9668, 0.6875], ["O", 0.5173, 0.5674, 0.6738], ["O", 0.8356, 0.402, 0.8236], ["O", 0.0513, 0.3752, 0.7847], ["O", 0.6225, 0.521, 0.8546], ["Ta", 0.1978, 0.9034, 0.9088], ["O", 0.0932, 0.1279, 0.715], ["O", 0.6525, 0.7134, 0.8978], ["Ta", 0.5144, 0.4612, 0.7895], ["O", 0.1743, 0.1434, 0.9838], ["Ta", 0.5832, 0.1886, 0.9077], ["Ta", 0.8219, 0.7258, 0.922], ["O", 0.4053, 0.5781, 0.8937], ["O", 0.2722, 0.0615, 0.9165], ["O", 0.4983, 0.351, 0.5711], ["O", 0.5489, 0.7775, 0.8308], ["O", 0.8965, 0.6188, 0.6367], ["O", 0.4159, 0.375, 0.4533], ["O", 0.4562, 0.9419, 0.4701], ["Ta", 0.8851, 0.2824, 0.5633], ["O", 0.2172, 0.9751, 0.6335], ["O", 0.4373, 0.4358, 0.7393], ["O", 0.2672, 0.9926, 0.5361], ["O", 0.9682, 0.9693, 0.6491], ["O", 0.938, 0.3567, 0.6792], ["O", 0.4479, 0.9427, 0.7855], ["Ta", 0.3636, 0.8032, 0.7547], ["O", 0.9789, 0.8668, 0.7815], ["O", 0.3553, 0.3598, 0.9822], ["O", 0.9652, 0.6379, 0.9433], ["O", 0.0948, 0.5982, 0.4516], ["Ta", 0.6501, 0.6406, 0.514], ["O", 0.3131, 0.6506, 0.7256], ["Ta", 0.377, 0.8431, 0.5098], ["O", 0.2624, 0.9071, 0.7264], ["Ta", 0.7728, 0.2258, 0.8021], ["O", 0.8935, 0.1593, 0.6009], ["O", 0.2801, 0.7742, 0.8841], ["O", 0.8794, 0.8851, 0.4487], ["Ta", 0.582, 0.9542, 0.8212], ["O", 0.3705, 0.4992, 0.8211], ["O", 0.2579, 0.5867, 0.6424], ["Ta", 0.6965, 0.681, 0.8294], ["Ta", 0.9089, 0.9725, 0.5971], ["O", 0.2817, 0.4455, 0.5576], ["O", 0.9508, 0.3813, 0.9791], ["O", 0.7465, 0.8678, 0.8229], ["Ta", 0.2737, 0.6226, 0.8501], ["O", 0.5235, 0.6488, 0.9668], ["O", 0.4106, 0.2553, 0.8921], ["O", 0.0986, 0.6124, 0.5694], ["O", 0.9933, 0.5791, 0.7452], ["Ta", 0.832, 0.4668, 0.6554], ["Ta", 0.3037, 0.2239, 0.9364], ["Ta", 0.3238, 0.5019, 0.6953], ["O", 0.0877, 0.0524, 0.4655], ["Ta", 0.769, 0.4276, 0.8822], ["O", 0.6508, 0.7653, 0.6467], ["Ta", 0.276, 0.6059, 0.5853], ["Ta", 0.5901, 0.3033, 0.5087], ["O", 0.8323, 0.6017, 0.8675], ["O", 0.73, 0.9791, 0.5977], ["O", 0.1655, 0.3311, 0.9314], ["O", 0.3942, 0.3786, 0.6528], ["O", 0.8614, 0.2475, 0.7546], ["O", 0.7224, 0.2736, 0.5462], ["O", 0.2993, 0.7362, 0.8045]]}, "structure_after_r2scan": {"lattice_angstrom": [[10.9, 0.0, 0.0], [0.0, 10.9, 0.0], [0.0, 0.0, 32.093]], "sites_fractional": [["Ga", 0.9917, 0.9865, 0.4234], ["Ga", 0.2726, 0.2716, 0.4361], ["Ga", 0.9881, 0.4904, 0.4238], ["Ga", 0.1884, 0.7095, 0.4282], ["Ga", 0.4941, 0.9951, 0.4199], ["Ga", 0.7759, 0.2815, 0.42], ["Ga", 0.4942, 0.4889, 0.4223], ["Ga", 0.7834, 0.7837, 0.4221], ["P", 0.1328, 0.3684, 0.3866], ["P", 0.3694, 0.1319, 0.3861], ["P", 0.1237, 0.8683, 0.382], ["P", 0.368, 0.63, 0.3885], ["P", 0.6298, 0.3837, 0.3785], ["P", 0.8785, 0.1282, 0.3827], ["P", 0.6293, 0.8793, 0.3814], ["P", 0.8739, 0.6286, 0.3814], ["Ga", 0.0065, 0.2502, 0.341], ["Ga", 0.249, 0.9983, 0.3411], ["Ga", 0.9991, 0.7498, 0.3388], ["Ga", 0.2513, 0.4982, 0.3422], ["Ga", 0.4999, 0.2509, 0.3403], ["Ga", 0.753, 0.0063, 0.3393], ["Ga", 0.4974, 0.7482, 0.3414], ["Ga", 0.7534, 0.508, 0.3379], ["P", 0.125, 0.125, 0.2972], ["P", 0.375, 0.375, 0.2972], ["P", 0.125, 0.625, 0.2972], ["P", 0.375, 0.875, 0.2972], ["P", 0.625, 0.125, 0.2972], ["P", 0.875, 0.375, 0.2972], ["P", 0.625, 0.625, 0.2972], ["P", 0.875, 0.875, 0.2972], ["Ga", 0.0, 0.0, 0.2547], ["Ga", 0.25, 0.25, 0.2547], ["Ga", 0.0, 0.5, 0.2547], ["Ga", 0.25, 0.75, 0.2547], ["Ga", 0.5, 0.0, 0.2547], ["Ga", 0.75, 0.25, 0.2547], ["Ga", 0.5, 0.5, 0.2547], ["Ga", 0.75, 0.75, 0.2547], ["P", 0.125, 0.375, 0.2123], ["P", 0.375, 0.125, 0.2123], ["P", 0.125, 0.875, 0.2123], ["P", 0.375, 0.625, 0.2123], ["P", 0.625, 0.375, 0.2123], ["P", 0.875, 0.125, 0.2123], ["P", 0.625, 0.875, 0.2123], ["P", 0.875, 0.625, 0.2123], ["Ga", 0.0, 0.25, 0.1698], ["Ga", 0.25, 0.0, 0.1698], ["Ga", 0.0, 0.75, 0.1698], ["Ga", 0.25, 0.5, 0.1698], ["Ga", 0.5, 0.25, 0.1698], ["Ga", 0.75, 0.0, 0.1698], ["Ga", 0.5, 0.75, 0.1698], ["Ga", 0.75, 0.5, 0.1698], ["P", 0.125, 0.125, 0.1274], ["P", 0.375, 0.375, 0.1274], ["P", 0.125, 0.625, 0.1274], ["P", 0.375, 0.875, 0.1274], ["P", 0.625, 0.125, 0.1274], ["P", 0.875, 0.375, 0.1274], ["P", 0.625, 0.625, 0.1274], ["P", 0.875, 0.875, 0.1274], ["Ga", 0.9961, 0.9958, 0.0824], ["Ga", 0.2517, 0.2469, 0.0893], ["Ga", 0.9945, 0.5053, 0.0848], ["Ga", 0.2481, 0.7497, 0.0866], ["Ga", 0.5058, 0.9964, 0.0859], ["Ga", 0.7535, 0.2444, 0.0809], ["Ga", 0.5068, 0.5008, 0.0834], ["Ga", 0.7482, 0.7519, 0.08], ["P", 0.1258, 0.3697, 0.0502], ["P", 0.3757, 0.1234, 0.0493], ["P", 0.1227, 0.8646, 0.0425], ["P", 0.3729, 0.627, 0.0446], ["P", 0.6366, 0.3787, 0.0356], ["P", 0.8726, 0.1121, 0.0331], ["P", 0.6126, 0.8792, 0.0359], ["P", 0.8833, 0.6296, 0.0362], ["Ga", 0.0278, 0.2402, 0.0041], ["Ga", 0.2522, 0.9981, 0.0069], ["Ga", 0.0456, 0.72, 0.9893], ["Ga", 0.2554, 0.4845, 0.009], ["Ga", 0.4722, 0.2687, 0.008], ["Ga", 0.7302, 0.9928, 0.985], ["Ga", 0.4503, 0.777, 0.9978], ["Ga", 0.7963, 0.4768, 0.9918], ["O", 0.8087, 0.672, 0.7911], ["O", 0.4255, 0.5981, 0.5933], ["O", 0.585, 0.5962, 0.7767], ["O", 0.3736, 0.162, 0.5924], ["Ta", 0.1039, 0.1201, 0.5176], ["Ta", 0.4858, 0.458, 0.6204], ["O", 0.8864, 0.815, 0.5765], ["O", 0.1493, 0.5365, 0.8901], ["Ta", 0.9001, 0.6437, 0.5749], ["O", 0.0776, 0.6102, 0.8245], ["O", 0.459, 0.7092, 0.5047], ["Ta", 0.9031, 0.7611, 0.7394], ["O", 0.7228, 0.5491, 0.697], ["O", 0.4879, 0.7846, 0.7268], ["O", 0.9917, 0.0206, 0.5483], ["O", 0.1404, 0.5707, 0.9765], ["O", 0.1653, 0.2161, 0.5668], ["Ta", 0.3229, 0.0026, 0.5934], ["Ta", 0.574, 0.8624, 0.5983], ["O", 0.8575, 0.1192, 0.8263], ["O", 0.4588, 0.1735, 0.9591], ["O", 0.2282, 0.2501, 0.4929], ["O", 0.5895, 0.3833, 0.9186], ["O", 0.3399, 0.8854, 0.9742], ["O", 0.5815, 0.3222, 0.7932], ["O", 0.8709, 0.391, 0.447], ["O", 0.9706, 0.2496, 0.5184], ["O", 0.0672, 0.9607, 0.8657], ["Zr", 0.0076, 0.3081, 0.7266], ["Ta", 0.3137, 0.2881, 0.5495], ["O", 0.0002, 0.8264, 0.6977], ["O", 0.4615, 0.925, 0.5553], ["O", 0.6463, 0.2119, 0.4547], ["O", 0.0773, 0.8481, 0.9491], ["O", 0.6577, 0.4178, 0.6281], ["O", 0.2745, 0.7712, 0.5638], ["O", 0.229, 0.7957, 0.475], ["Ta", 0.5388, 0.5667, 0.9149], ["O", 0.1581, 0.4176, 0.7084], ["O", 0.7438, 0.7835, 0.7196], ["O", 0.4376, 0.9261, 0.6307], ["O", 0.8845, 0.4412, 0.5899], ["O", 0.9165, 0.4027, 0.8978], ["O", 0.7375, 0.5402, 0.9364], ["Ta", 0.6023, 0.6896, 0.6976], ["O", 0.5341, 0.0508, 0.8697], ["O", 0.6386, 0.0841, 0.7897], ["Ta", 0.0483, 0.474, 0.9315], ["Ta", 0.9401, 0.5357, 0.8028], ["O", 0.693, 0.2545, 0.8675], ["O", 0.7804, 0.8415, 0.9596], ["O", 0.6266, 0.7379, 0.5617], ["O", 0.4469, 0.2081, 0.5146], ["O", 0.79, 0.5943, 0.532], ["Zr", 0.904, 0.946, 0.8337], ["O", 0.5802, 0.4933, 0.4803], ["O", 0.6757, 0.1015, 0.9425], ["O", 0.6853, 0.7317, 0.4663], ["O", 0.8776, 0.8231, 0.8809], ["Zr", 0.0957, 0.9827, 0.6849], ["O", 0.4853, 0.5729, 0.6744], ["O", 0.8065, 0.3996, 0.8208], ["O", 0.015, 0.3928, 0.7832], ["O", 0.6047, 0.5217, 0.8533], ["Ta", 0.173, 0.9088, 0.9068], ["O", 0.064, 0.1411, 0.7132], ["O", 0.6408, 0.7118, 0.8933], ["Ta", 0.4834, 0.4593, 0.7865], ["O", 0.169, 0.1432, 0.9834], ["Ta", 0.5653, 0.1894, 0.907], ["Ta", 0.8091, 0.7226, 0.9194], ["O", 0.3887, 0.5864, 0.8911], ["O", 0.2561, 0.0603, 0.915], ["O", 0.4699, 0.371, 0.5695], ["O", 0.5223, 0.7786, 0.8261], ["O", 0.8618, 0.6318, 0.6327], ["O", 0.418, 0.3596, 0.4507], ["O", 0.4387, 0.9451, 0.4692], ["Ta", 0.8517, 0.3055, 0.5544], ["O", 0.1953, 0.9909, 0.6322], ["O", 0.4042, 0.4356, 0.737], ["O", 0.2456, 0.0007, 0.5349], ["O", 0.9462, 0.9984, 0.6418], ["O", 0.9105, 0.3693, 0.6773], ["O", 0.4157, 0.948, 0.7856], ["Ta", 0.3318, 0.8133, 0.7539], ["O", 0.952, 0.8769, 0.7795], ["O", 0.3464, 0.3619, 0.9805], ["O", 0.9518, 0.6346, 0.9409], ["O", 0.0938, 0.5924, 0.4502], ["Ta", 0.6256, 0.6475, 0.509], ["O", 0.2836, 0.6584, 0.7236], ["Ta", 0.3525, 0.8494, 0.5084], ["O", 0.2275, 0.9135, 0.7248], ["Ta", 0.7438, 0.2281, 0.7995], ["O", 0.8372, 0.1712, 0.5874], ["O", 0.2513, 0.7769, 0.8819], ["O", 0.8834, 0.8869, 0.4483], ["Ta", 0.5564, 0.96, 0.8196], ["O", 0.3441, 0.5017, 0.8195], ["O", 0.2227, 0.5934, 0.6411], ["Ta", 0.6669, 0.683, 0.8274], ["Ta", 0.8778, 0.9894, 0.5915], ["O", 0.2547, 0.4554, 0.5552], ["O", 0.94, 0.3833, 0.9779], ["O", 0.7193, 0.8741, 0.8247], ["Ta", 0.2492, 0.6249, 0.8492], ["O", 0.5142, 0.6532, 0.9633], ["O", 0.3944, 0.2508, 0.8913], ["O", 0.066, 0.6217, 0.5682], ["O", 0.9663, 0.599, 0.7458], ["Ta", 0.8041, 0.4771, 0.6524], ["Ta", 0.289, 0.2226, 0.9369], ["Ta", 0.2912, 0.5111, 0.6934], ["O", 0.0834, 0.0707, 0.4628], ["Ta", 0.7534, 0.4245, 0.8799], ["O", 0.619, 0.764, 0.6464], ["Ta", 0.2447, 0.6119, 0.5838], ["Ta", 0.5617, 0.3085, 0.4913], ["O", 0.823, 0.5925, 0.861], ["O", 0.6995, 0.9755, 0.5967], ["O", 0.152, 0.3311, 0.9324], ["O", 0.361, 0.3871, 0.6503], ["O", 0.8299, 0.2523, 0.7518], ["O", 0.6983, 0.3219, 0.5297], ["O", 0.2702, 0.7382, 0.8024]]}, "definitions": "The barrier for holes is the channel's valence edge less the insulator's, and that for electrons is the insulator's conduction edge less the channel's. By our own rule, the glass's valence edge passes over one filled level for every 20 anions, which in oxides usually puts it 0.2 to 0.7 eV under the highest, and with nitrogen can put it further. Its conduction edge passes over up to as many empty levels that are spread over fewer than ten atoms.", "run_times": ["r²SCAN and HSE06 on the channel's crystal in our DFT code (8 atoms): 15 s on 16 vCPUs (AMD EPYC).", "melt, quench and vibrations of the glass with PET-MAD, 6 runs (100 atoms): 765 to 1,054 s each on 4 vCPUs (Intel Xeon).", "r²SCAN relaxation of the glass in our DFT code, 6 runs (100 atoms): 142 to 385 s each on 16 vCPUs (AMD EPYC, Intel Xeon).", "levels of the glass in our DFT code, once with HSE06 and twice with dielectric-dependent PBE0, 6 runs (100 atoms): 244 to 753 s each on 16 vCPUs (AMD EPYC, Intel Xeon).", "melt and quench of the insulator on the channel with PET-MAD, 10 runs (214 atoms): 816 to 1,119 s each on 16 vCPUs (AMD EPYC, Intel Xeon).", "r²SCAN relaxation of the stack in our DFT code, 10 runs (214 atoms): 151 to 403 s each on 16 vCPUs (AMD EPYC, Intel Xeon)."]}